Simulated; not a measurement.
{"formula": "Si", "space_group": "P2_1/m", "property": "elastic stiffness", "method": {"name": "r²SCAN, from the stresses under strains of about 1% with the atoms relaxed, at 0 K", "program": "dft", "known_error": "In our tests of r²SCAN on semiconductors and insulators without moments, the bulk modulus was typically 6% from the measured one (167 crystals), and the shear modulus 4%, mostly too high (57)."}, "notes": ["The constants are the independent ones, in Voigt's notation, with x along a and y in the plane of a and b.", "The first three moduli are a polycrystal's, as Hill's means of Reuss's and Voigt's bounds, and they give the sound speeds and the Debye temperature. The hydrostatic bulk modulus is a single crystal's, in the limit of zero pressure. The minimum conductivity is Cahill's estimate of what vibrations alone would carry in the same solid fully disordered, at high temperature, and isn't the crystal's.", "An elastically stable crystal can still have unstable vibrations."], "caution": "The crystal's structure or ground state is in some doubt; see the notes after the results.", "structure": {"cell": {"a": 6.631, "b": 3.844, "c": 14.768, "beta": 98.49}, "sites": [["Si", "2e", 0.011, 0.25, 0.2871], ["Si", "2e", 0.2303, 0.25, 0.9219], ["Si", "2e", 0.2835, 0.25, 0.0832], ["Si", "2e", 0.4811, 0.25, 0.6951], ["Si", "2e", 0.5367, 0.25, 0.8586], ["Si", "2e", 0.7081, 0.25, 0.3538], ["Si", "2e", 0.8102, 0.25, 0.6527], ["Si", "2e", 0.8944, 0.25, 0.5021], ["Si", "2e", 0.9581, 0.25, 0.1277]], "relaxed_in": "r²SCAN", "starting_structure": "a calculated one from the Open Quantum Materials Database"}, "values": {"bulk_modulus_GPa": 92.0, "shear_modulus_GPa": 62.8, "young_modulus_GPa": 153, "poisson_ratio": 0.22, "elastically_stable": true, "elastic_constants_GPa": {"C11": 177, "C12": 50.0, "C13": 43.4, "C22": 187, "C23": 38.5, "C33": 200, "C44": 56.3, "C55": 53.4, "C66": 66.7, "C15": -6.0, "C25": 9.6, "C35": 0.9, "C46": 11.9}, "density_g_per_cm3": 2.25, "hydrostatic_bulk_modulus_GPa": 92.0, "bulk_modulus_bounds_GPa": [92.0, 92.0], "shear_modulus_bounds_GPa": [61.4, 64.1], "universal_anisotropy_index": 0.22, "bulk_over_shear_modulus": 1.46, "young_moduli_along_x_y_z_GPa": [157, 167, 186], "linear_compressibilities_along_x_y_z_per_TPa": [3.76, 3.64, 3.48], "longitudinal_sound_speed_km_per_s": 8.83, "transverse_sound_speed_km_per_s": 5.28, "mean_sound_speed_km_per_s": 5.84, "debye_temperature_K": 633, "minimum_lattice_thermal_conductivity_W_per_m_K": 1.4}, "measured": ["Measured on Si (Fd-3m): Debye temperature 645 K (compiled low-temperature limit).", "Measured on Si (phase not stated): Debye temperature 647 K (elastic-limit (low-temperature) value, semiconducting phase).", "Measured on Si (Fd-3m): Poisson's ratio 0.223.", "Measured on Si (Fd-3m): Poisson's ratio 0.27 (298 K).", "Measured on Si (Fd-3m): Poisson's ratio 0.23 (polycrystal).", "Measured on Si (Fd-3m): Young's modulus 160 GPa (roughly).", "Measured on Si (phase not stated): Young's modulus 165 GPa (melt-infiltrated phase in SiC/SiC composite matrix, nanoindentation).", "Measured on Si (Fd-3m): Young's modulus 163 GPa.", "Measured on Si (Fd-3m): bulk modulus 97.83 GPa (single crystal, from elastic constants).", "Measured on Si (Fd-3m): bulk modulus 97.8 GPa.", "Measured on Si (Fd-3m): bulk modulus 98 GPa (isothermal).", "Measured on Si (diamond type, Fd-3m): density 2.33 g/cm³.", "Measured on Si (cubic, Fd-3m): density 2.33 g/cm³ (298 K).", "Measured on Si (diamond cubic, Fd-3m): density 2.34 g/cm³ (293 K).", "Measured on Si (Fd-3m): longitudinal speed of sound 8490 m/s (typical value).", "Measured on Si (Fd-3m): longitudinal speed of sound 8.95 km/s (298 K, isotropic average from elastic moduli).", "Measured on Si (Fd-3m): shear modulus 65.97 GPa (298 K).", "Measured on Si (phase not stated): shear modulus 66.5 GPa (isotropic average).", "Measured on Si (Fd-3m): shear modulus 65.97 GPa (298 K, quasi-isotropic).", "Measured on Si (Fd-3m): transverse speed of sound 5.32 km/s (298 K, quasi-isotropic).", "Measured on Si (Fd-3m): transverse speed of sound 5.34 km/s."], "ground_state": {"method": "r²SCAN", "program": "dft", "energy_above_hull_meV_per_atom": 37, "magnetic_order": "none"}, "notes_on_the_results": {"notes": ["The remaining notes are on the crystal's structure and ground state.", "Another structure of this formula, a measured one (COD 4104917) in space group Fd-3m, lies 37 meV per atom below the crystal.", "At its size, the gap in r²SCAN is typically 20 to 40% too narrow, by our tests, and can be under half the real one."]}, "run_times": {"this_property": ["r²SCAN relaxation in a fixed cell for the elastic constants, 9 runs (18 atoms, 56 k-points): from 8 s to 13 s (both of those: 4 steps) on 16 vCPUs (AMD EPYC), summing to 92 s."]}}